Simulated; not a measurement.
{"formula": "CaAuIn4", "space_group": "Cmcm", "property": "optical response and colour of a metal", "method": {"name": "r²SCAN", "program": "dft", "known_error": "In our tests on 21 metals, its reflectance near 633 nm missed the measured one by 4 percentage points in the median, but by 19 to 28 in copper, TiN and AuAl₂, and in an earlier test by 38 in VN."}, "notes": ["The spectrum is that of independent particles, without local fields or spin–orbit coupling. The free electrons' damping isn't calculated, but taken as 0.1 eV. The transitions between bands are smeared by 0.1 eV, and their lifetimes, which would smooth peaks and dips, are left out.", "A reflectance is a flat surface's at normal incidence, and the colour is that of its mirror reflection in daylight. They and ε are means over polarisations. The film is free-standing and has that mean ε, and the sunlight is AM1.5G. The sphere is far smaller than the wavelength, and a value for a range is a mean over photon energy.", "The lowest plasmon is taken as the first energy at which ε₁ rises through zero with an ε₂ under 2, or under 5 if that zero is sharp. The strongest peak of energy loss can lie far higher. Over 8 eV ε₁ often grazes zero, so the plasmon can be many eV wide, and another zero could have counted. Its energy hasn't been tested against measurement."], "values": {"unscreened_plasma_energy_of_free_electrons_eV": 4.65, "least_unscreened_plasma_energy_over_polarisations_eV": 4.24, "polarisation_of_plasmon_and_onset": "along a", "lowest_plasmon_eV": 11.24, "interband_onset_eV": null, "reflectance_percent": {"450 nm": 70, "550 nm": 68, "633 nm": 71, "650 nm": 71}, "permittivity_at_633_nm": {"ε1": -16, "ε2": 26}, "interband_ε2": {"0.5 eV": 104, "0.75 eV": 67, "1 eV": 52, "1.25 eV": 46, "1.5 eV": 38, "2 eV": 25, "3 eV": 12, "5 eV": 3.2}, "plasmonic_quality_−ε1/ε2_at_633_nm": 0.61, "colour_CIELAB": {"L*": 87, "a*": 2, "b*": -1, "C*": 2}, "sunlight_absorbed_by_an_opaque_piece_percent": 28, "daylight_through_a_10_nm_film_percent": 17, "width_of_hyperbolic_range_eV": 0.0, "absorption_of_a_small_sphere_in_water_um2_per_um3": {"400 to 700 nm": 11, "700 to 1350 nm": 3.1}, "mean_interband_ε2_from_800_to_2500_nm": 57}, "structure": {"cell": {"a": 4.537, "b": 16.794, "c": 7.732}, "sites": [["Ca", "4c", 0, 0.371, 0.25], ["Au", "4c", 0, 0.7275, 0.25], ["In", "4a", 0, 0, 0], ["In", "4c", 0, 0.5601, 0.25], ["In", "8f", 0, 0.1785, 0.0493]], "relaxed_in": "r²SCAN", "starting_structure": "a guess, made by putting other elements into a known structure and scaling its cell"}, "ground_state": {"method": "r²SCAN", "program": "dft", "energy_above_hull_meV_per_atom": 19, "magnetic_order": "none"}, "notes_on_the_results": {"notes": ["The free electrons' plasma energy is 4.65 eV (5.2 along a, 4.2 along b and 4.4 along c). The plasmon is given for light polarised along a, where the crystal conducts best. With the transitions between bands, the lowest plasmon lies at 11.24 eV, where that polarisation's ε₁ rises through zero and ε₂, with the free electrons' part, is 0.47.", "For light polarised along a, the ε₂ of the transitions between bands is already over 1 at 0.3 eV, the lowest energy that is looked at, so no onset is given. A clear window, in which it stays under 1 just above the plasmon, is looked for only where the plasmon lies under 5 eV.", "At 633 nm, depending on the polarisation, it reflects 72% along a, 71% along b and 70% along c, a contrast of 2 points.", "The absorption of a small sphere of it in water has no strong, clear peak between 0.5 and 5 eV, but rises to 150 μm² per μm³ by 5 eV. The sphere's plasmon needs ε₁ near −3.5 and a small ε₂."]}, "run_times": {"this_property": ["r²SCAN single point with independent-particle optics (12 atoms, 240 k-points, 120-point k-mesh for the optics, 174 bands, k·p interpolation between the k-points): 3.9 min on 4 vCPUs (Intel Xeon)."]}}